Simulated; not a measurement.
{"kind": "a ferroelectric domain wall's energy and its barrier to moving", "material": "ZrO₂", "phase": "the polar orthorhombic phase (Pca2₁), with its long axis a, its polar and spacer layers of oxygen stacked along b, and its polar axis c. Its non-polar parent is taken as the cubic fluorite", "condition": "a bulk crystal strained across its polar axis, by 0% along a and +3% along b, with c relaxed, as in a film", "wall": "180° wall on (100), with the tetragonal pattern reversed and the polar layers in register", "domains": "B is A under the operation (a,b,−c) about a cation's site of the cubic fluorite. The tetragonal pattern is the oxygen columns' alternating shift along a.", "route": "As the wall moves, the threefold oxygens pass through the cations' plane, into the next tetrahedron along c.", "method": "Plane-wave PAW DFT at 0 K, with no applied field and no zero-point energy, in our DFT code, whose builds are named with the runs below. The main method is r²SCAN+rVV10, on whose forces the structures were relaxed. The periodic cell has 120 sites and two walls, and is 53 Å long. Its first two vectors are the single domain's, and its third was free, under that domain's own stress, so that the energies are enthalpies. The two domains were joined at a plane and relaxed, from 1 start. The learned potential PET-MAD then relaxed 15 shaken or shifted copies of one wall, and DFT tried 2 of the other forms that it found. The step is a climbing elastic band of 7 images, on which one wall moves by 2.64 Å to its next like place, everywhere at once. PET-MAD relaxed 2 starting paths, and DFT 1 of them, with steps that the potential proposed. For those starts and steps, a rough term for long-range electric fields was added to the potential. All that was done again in r²SCAN and PBEsol, each from its own relaxed crystal. The values in LDA and HSE06 are single points on the main method's structures, stretched to each one's own lattice, which tend to agree better than separate relaxations would. Our DFT code's energies are on a 4×4×1 k-mesh through Γ, where the relaxations had it shifted, at a cutoff of 540 eV (510 in HSE06). Its search for lower electronic states was on for each of those points, which were closed shells, without spin. A real wall moves far more easily, by small nuclei and with the help of heat.", "numerical_checks": "In a few early wurtzites and PbTiO₃, VASP's wall energies and barriers on the same structures lay within 3% of these. In 19 walls a search three times as wide changed no energy by over 0.1%, and lowered no barrier by over 3.4 mJ/m² (7%). In short cells of 17 wurtzites and PbTiO₃ the RPA's wall energies lay 3 to 14% over r²SCAN's, and its barriers within 9%. In AgI, CuI and CuBr its energies were 25 to 290% higher, and its barriers up to 41%. In nine fluorites its energies lay within 3%, but for the Pbca wall's, which were about 10 mJ/m² (35 to 71%) lower, and its barriers were up to 54% higher. In longer cells GaN's values moved by under 1%, and the energy and barrier of PbTiO₃'s 90° wall by 1.5 and 11%.", "series": ["The 180° wall on (100), with the tetragonal pattern reversed and the polar layers in register, moving so that the threefold oxygens pass through the cations' plane, into the next tetrahedron along c, in bulk ZrO₂ that is strained across its polar axis, changing the strain along b"], "lab_check": "No measured wall energy, barrier or binding energy was found for HfO₂ or ZrO₂, so these values are unchecked. Of the first twelve 180° walls calculated in Hf₀.₅Zr₀.₅O₂, the main method's lowest is the one that is locally Pbca, which is the one that has been imaged (PMC8814215). That is a weak test, since earlier calculations agree. A preprint's line scans find more La at two of HfO₂'s walls than in the domains (arXiv:2603.15041), and our mark, set beforehand, was that La paired with a vacancy binds by over 0.05 eV at more than half of the walls. It does so at four of the six that were calculated, one of them by only 0.07 eV, and the other two give no binding, since the vacancy hops. That too is weak, as it tests only a sign, and our rule for telling a hop was settled after those runs.", "wall_energy_mJ_per_m2": {"r²SCAN+rVV10": 286.3, "r²SCAN": 308.0, "PBEsol": 279.9, "LDA": 277.6, "HSE06": 338.2}, "barrier_to_one_step_mJ_per_m2": {"r²SCAN+rVV10": 13.5, "r²SCAN": 18.0, "PBEsol": 17.7, "LDA": 16.7, "HSE06": 22.3}, "agreement": "The methods agree on the sign of the wall's energy, and span 18% of the largest value. The methods agree on the sign of the barrier, and span 39% of the largest value.", "frame": "The wall lies in the xy plane, with the domain A above it and B below, and a step moves it upwards, so that B grows. From the non-polar parent, A's cations are shifted against its anions towards +x, and B's towards −x, and at a 90° wall both towards +z as well. A row is a line of atoms along x.", "in_r²SCAN+rVV10": {"single_domain": {"lattice_Å": {"a": 5.271, "b": 5.212, "c": 5.033}, "tensile_stress_GPa": {"a": 2.9, "b": 10.5, "c": 0.0}, "change_of_polarisation_as_the_wall_passes_by_Berry_phases_µC_per_cm2": 135.8}, "expansion_across_the_wall_pm": -8, "offset_of_A's_cation_lattice_from_B's_along_x_and_y_pm": [-12, -8], "rows_across_the_wall": {"columns": "element, height above the wall (Å), shift along x (Å) from the middle of its four cations in the cubic parent", "rows": ["O -6.6 0.556", "O -6.6 0.011", "O -4.0 0.586", "O -4.0 0.012", "O -1.3 0.839", "O -1.3 -0.035", "O 1.3 -0.838", "O 1.3 0.035", "O 4.0 -0.586", "O 4.0 -0.012", "O 6.6 -0.556", "O 6.6 -0.012"]}, "bonds_and_charges": {"about": "An ion's neighbours are the counter-ions within 1.27 times the mean of its three shortest bonds.", "in_a_domain": {"Zr": {"ions_by_number_of_neighbours": {"7": 4}, "shortest_mean_longest_bond_Å": [2.062, 2.175, 2.283], "least_and_most_Bader_charge": [2.69, 2.69]}, "O": {"least_and_most_Bader_charge": [-1.35, -1.34]}}, "within_2.9_Å_of_the_wall": {"Zr": {"ions_by_number_of_neighbours": {"7": 6}, "shortest_mean_longest_bond_Å": [2.056, 2.181, 2.375], "least_and_most_Bader_charge": [2.68, 2.69]}, "O": {"least_and_most_Bader_charge": [-1.35, -1.33]}}, "the_same_at_the_top_of_the_step": {"Zr": {"ions_by_number_of_neighbours": {"6": 1, "7": 3}, "shortest_mean_longest_bond_Å": [2.037, 2.175, 2.307], "least_and_most_Bader_charge": [2.68, 2.69]}, "O": {"least_and_most_Bader_charge": [-1.35, -1.32]}}}, "step": {"wall's_area_in_the_cell_Å2": 26.2, "images'_energies_meV": [0, 13, 22, 4, 4, 17, 22, 10, 0], "share_of_the_step's_dipole_by_formal_charges": [0.0, 0.14, 0.25, 0.43, 0.55, 0.65, 0.75, 0.9, 1.0], "furthest_move": "O, by 0.76 Å", "field_that_would_tilt_every_image_below_the_start_to_first_order_MV_per_cm": 1.7}}, "in_r²SCAN": {"lattice_Å": {"a": 5.286, "b": 5.224, "c": 5.048}, "tensile_stress_GPa": {"a": 2.6, "b": 10.4, "c": 0.0}, "change_of_polarisation_as_the_wall_passes_by_Berry_phases_µC_per_cm2": 139.3}, "in_PBEsol": {"lattice_Å": {"a": 5.256, "b": 5.202, "c": 5.019}, "tensile_stress_GPa": {"a": 2.8, "b": 10.1, "c": 0.0}, "change_of_polarisation_as_the_wall_passes_by_Berry_phases_µC_per_cm2": 135.2}, "band_edges": {"about": "On the k-mesh, with the potentials lined up in the middles of the domains.", "r²SCAN+rVV10": {"gap_of_a_single_domain_eV": 4.311, "gap_of_the_cell_with_walls_eV": 4.351, "shifts_of_its_valence_and_conduction_edges_eV": [-0.03, 0.01]}, "HSE06": {"gap_of_a_single_domain_eV": 5.444, "gap_of_the_cell_with_walls_eV": 5.465, "shifts_of_its_valence_and_conduction_edges_eV": [-0.02, 0.0]}}, "structure_in_r²SCAN+rVV10": {"about": "The atoms within 5.5 Å of the plane where the domains were joined, in Å.", "cell": [[5.033, 0.0, 0.0], [0.0, 5.212, 0.0], [0.0, -0.169, 52.555]], "atoms": ["Zr 0.061 -0.040 -5.079", "Zr 2.577 2.731 -5.395", "O 1.336 3.751 -3.854", "O 3.846 3.781 -4.018", "O -0.590 0.954 -3.261", "O 1.887 0.975 -4.541", "Zr 0.088 2.733 -2.457", "Zr 2.556 -0.047 -2.772", "O 1.255 4.266 -1.264", "O 3.771 4.053 -1.371", "O -0.287 1.811 -0.614", "O 2.027 1.782 -1.948", "Zr -0.073 -0.083 0.156", "Zr 2.587 2.689 -0.156", "O 1.260 3.552 1.263", "O 3.777 3.764 1.371", "O 0.488 0.824 1.947", "O 2.802 0.794 0.613", "Zr -0.041 2.653 2.772", "Zr 2.427 -0.127 2.457", "O 1.179 4.066 3.854", "O 3.702 4.037 4.018", "O 0.628 1.631 4.540", "O 3.105 1.652 3.261", "Zr -0.061 -0.126 5.395", "Zr 2.454 2.645 5.079"]}, "run_times": ["r²SCAN+rVV10 relaxation of the unit cell in our DFT code, with starts or steps proposed by the learned potential PET-MAD, and its Berry phases, 2 runs (12 atoms): 42 to 62 s each on 8 vCPUs (AMD EPYC).", "r²SCAN+rVV10 relaxations and elastic bands of a clean wall in our DFT code, with starts or steps proposed by the learned potential PET-MAD and a rough term for long-range fields (120 atoms): 1,792 s on 16 vCPUs (Intel Xeon).", "r²SCAN+rVV10 single points in our DFT code, with a search for lower electronic states (120 atoms): 1,194 s on 16 vCPUs (AMD EPYC).", "LDA relaxation of the unit cell in our DFT code, with starts or steps proposed by the learned potential PET-MAD, and its Berry phases, 2 runs (12 atoms): 42 to 99 s each on 8 vCPUs (AMD EPYC, AMD EPYC 9755).", "LDA single points in our DFT code, with a search for lower electronic states (120 atoms): 154 s on 16 vCPUs (Intel Xeon).", "HSE06 relaxation of the unit cell in our DFT code, with starts or steps proposed by the learned potential PET-MAD, 2 runs (12 atoms): 51 to 73 s each on 8 vCPUs (AMD EPYC).", "HSE06 single points in our DFT code, with a search for lower electronic states (120 atoms): 2,688 s on 32 vCPUs (Intel Xeon).", "r²SCAN relaxation of the unit cell in our DFT code, with starts or steps proposed by the learned potential PET-MAD, and its Berry phases, 2 runs (12 atoms): 49 to 106 s each on 8 vCPUs (AMD EPYC, Intel Xeon).", "r²SCAN relaxations and elastic bands of a clean wall in our DFT code, with starts or steps proposed by the learned potential PET-MAD and a rough term for long-range fields (120 atoms): 1,968 s on 16 vCPUs (AMD EPYC 9R45).", "r²SCAN single points in our DFT code, with a search for lower electronic states (120 atoms): 907 s on 16 vCPUs (Intel Xeon).", "PBEsol relaxation of the unit cell in our DFT code, with starts or steps proposed by the learned potential PET-MAD, and its Berry phases, 2 runs (12 atoms): 51 to 66 s each on 8 vCPUs (AMD EPYC).", "PBEsol relaxations and elastic bands of a clean wall in our DFT code, with starts or steps proposed by the learned potential PET-MAD and a rough term for long-range fields (120 atoms): 1,572 s on 16 vCPUs (AMD EPYC).", "PBEsol single points in our DFT code, with a search for lower electronic states (120 atoms): 132 s on 16 vCPUs (AMD EPYC)."]}